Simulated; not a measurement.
{"series": "Wurtzites with 1 Zn on cation sites and 1 O on anion sites, in a cell of 48 formula units, stress-free", "what_changes": "the host", "about": "These values are gathered from the members' own records, and the series may have further members that aren't given here. A pair of members is compared in the methods that have both. The methods disagree on it if two put it in opposite orders, each by more than any stated margin, and it's otherwise too close to tell if one is within that margin. Signs are counted likewise. A percentage is null where the mean size is within the margin. Agreement between methods doesn't show that they're right.", "quantities": [{"quantity": "the rock salt phase's energy over the wurtzite phase's, in meV per formula unit", "methods_and_checks": ["DFT, from structures that the learned potential PET-MAD proposed. Each semilocal functional has its own relaxations, and any other method is a single point on those of r²SCAN+rVV10. Rock salt's cations are always quasi-random. The nearest checks against measurements follow, for r²SCAN+rVV10. The dopant's share past which rock salt is lower than wurtzite, against where it first appears in films: 33% off on 4 values (mark 25%). This missed our marks. It's 49% against 35 to 40% in AlScN, 37% against 58% in ZnMgO, and 19% against 30% in AlCrN."], "members": [{"member": "AlN", "r²SCAN+rVV10": 309.9, "r²SCAN": 351.5, "PBEsol": 219.9, "LDA": 205.6, "HSE06": 301.4}, {"member": "GaN", "r²SCAN+rVV10": 869.7, "r²SCAN": 925.2, "PBEsol": 840.6, "LDA": 860.0, "HSE06": 934.2}, {"member": "Al0.75Sc0.25N", "r²SCAN+rVV10": 165.7, "r²SCAN": 210.4, "PBEsol": 85.3, "LDA": 64.3, "HSE06": 170.4}, {"member": "Al0.67Sc0.33N", "r²SCAN+rVV10": 107.2, "r²SCAN": 152.2, "PBEsol": 35.8, "LDA": 13.1, "HSE06": 116.4}], "agreement": {"margin": 2.0, "all methods": {"on_each_member's_sign": {"agree": 4, "disagree": 0}, "on_each_pair's_order": {"agree": 6, "disagree": 0}}, "r²SCAN against r²SCAN+rVV10": {"on_each_member's_sign": {"agree": 4, "disagree": 0}, "on_each_pair's_order": {"agree": 6, "disagree": 0}, "mean_difference": 46.7, "mean_absolute_difference_as_percent_of_the_mean_size": 12.9, "mean_absolute_difference_in_changes_between_members_as_percent_of_their_mean_size": 1.7}, "PBEsol against r²SCAN+rVV10": {"on_each_member's_sign": {"agree": 4, "disagree": 0}, "on_each_pair's_order": {"agree": 6, "disagree": 0}, "mean_difference": -67.7, "mean_absolute_difference_as_percent_of_the_mean_size": 18.7, "mean_absolute_difference_in_changes_between_members_as_percent_of_their_mean_size": 7.9}, "LDA against r²SCAN+rVV10": {"on_each_member's_sign": {"agree": 4, "disagree": 0}, "on_each_pair's_order": {"agree": 6, "disagree": 0}, "mean_difference": -77.4, "mean_absolute_difference_as_percent_of_the_mean_size": 21.3, "mean_absolute_difference_in_changes_between_members_as_percent_of_their_mean_size": 12.0}, "HSE06 against r²SCAN+rVV10": {"on_each_member's_sign": {"agree": 4, "disagree": 0}, "on_each_pair's_order": {"agree": 6, "disagree": 0}, "mean_difference": 17.5, "mean_absolute_difference_as_percent_of_the_mean_size": 6.0, "mean_absolute_difference_in_changes_between_members_as_percent_of_their_mean_size": 9.2}}}, {"quantity": "the wurtzite phase's gap, in eV", "methods_and_checks": ["DFT, from structures that the learned potential PET-MAD proposed. Each semilocal functional has its own relaxations, and any other method is a single point on those of r²SCAN+rVV10. The gap counts a defect's level. The nearest checks against measurements follow. The HSE06 gap, against AlScN, AlBN, AlYN and ZnMgO films: 12% off on 13 values (mark 10%); the changes are 39% off; 7 of 8 go the right way. This missed our marks."], "members": [{"member": "AlN", "r²SCAN+rVV10": 4.55, "r²SCAN": 4.56, "PBEsol": 3.83, "LDA": 4.11, "HSE06": 5.35}, {"member": "GaN", "r²SCAN+rVV10": 2.27, "r²SCAN": 2.27, "PBEsol": 1.8, "LDA": 2.03, "HSE06": 3.18}, {"member": "Al0.75Sc0.25N", "r²SCAN+rVV10": 3.75, "r²SCAN": 3.78, "PBEsol": 3.3, "LDA": 3.26, "HSE06": 4.69}, {"member": "Al0.67Sc0.33N", "r²SCAN+rVV10": 3.56, "r²SCAN": 3.6, "PBEsol": 3.1, "LDA": 3.03, "HSE06": 4.45}], "agreement": {"margin": 0.03, "all methods": {"on_each_member's_sign": {"agree": 4, "disagree": 0}, "on_each_pair's_order": {"agree": 6, "disagree": 0}}, "r²SCAN against r²SCAN+rVV10": {"on_each_member's_sign": {"agree": 4, "disagree": 0}, "on_each_pair's_order": {"agree": 6, "disagree": 0}, "mean_difference": 0.02, "mean_absolute_difference_as_percent_of_the_mean_size": 0.6, "mean_absolute_difference_in_changes_between_members_as_percent_of_their_mean_size": 2.0}, "PBEsol against r²SCAN+rVV10": {"on_each_member's_sign": {"agree": 4, "disagree": 0}, "on_each_pair's_order": {"agree": 6, "disagree": 0}, "mean_difference": -0.525, "mean_absolute_difference_as_percent_of_the_mean_size": 14.9, "mean_absolute_difference_in_changes_between_members_as_percent_of_their_mean_size": 11.7}, "LDA against r²SCAN+rVV10": {"on_each_member's_sign": {"agree": 4, "disagree": 0}, "on_each_pair's_order": {"agree": 6, "disagree": 0}, "mean_difference": -0.425, "mean_absolute_difference_as_percent_of_the_mean_size": 12.0, "mean_absolute_difference_in_changes_between_members_as_percent_of_their_mean_size": 13.1}, "HSE06 against r²SCAN+rVV10": {"on_each_member's_sign": {"agree": 4, "disagree": 0}, "on_each_pair's_order": {"agree": 6, "disagree": 0}, "mean_difference": 0.885, "mean_absolute_difference_as_percent_of_the_mean_size": 25.1, "mean_absolute_difference_in_changes_between_members_as_percent_of_their_mean_size": 6.3}}}, {"quantity": "the barrier to uniform reversal by the layered hexagonal structure, in meV per formula unit", "methods_and_checks": ["DFT, from structures that the learned potential PET-MAD proposed. Each semilocal functional has its own relaxations, and any other method is a single point on those of r²SCAN+rVV10. A barrier is its top over the starting state, so it leaves out the larger climb from any lower structure on the way. Barriers have no measured values. The nearest checks against measurements follow, for r²SCAN+rVV10. The steepest slope of a uniform reversal's energy against its polarisation, in stress-free cells, against alloy films' coercive fields: 4.0 times as large on 9 values (mark 50%). This missed our marks. In clamped AlScN it's 6 times. Films switch by nuclei and moving walls. That slope's relative changes, against those of coercive fields: the changes are 39% off; 12 of 14 go the right way. This met our marks."], "members": [{"member": "AlN", "r²SCAN+rVV10": 225.8, "r²SCAN": 234.6, "PBEsol": 194.7, "LDA": 194.2, "HSE06": 223.4}, {"member": "GaN", "r²SCAN+rVV10": 476.6, "r²SCAN": 482.0, "PBEsol": 455.4, "LDA": 473.8, "HSE06": 476.6}, {"member": "Al0.75Sc0.25N", "r²SCAN+rVV10": 128.3, "r²SCAN": 137.6, "PBEsol": 95.8, "LDA": 90.4, "HSE06": 126.9}, {"member": "Al0.67Sc0.33N", "r²SCAN+rVV10": 80.8, "r²SCAN": 89.8, "PBEsol": 53.2, "LDA": 47.2, "HSE06": 79.2}], "agreement": {"margin": 2.0, "all methods": {"on_each_member's_sign": {"agree": 4, "disagree": 0}, "on_each_pair's_order": {"agree": 6, "disagree": 0}}, "r²SCAN against r²SCAN+rVV10": {"on_each_member's_sign": {"agree": 4, "disagree": 0}, "on_each_pair's_order": {"agree": 6, "disagree": 0}, "mean_difference": 8.12, "mean_absolute_difference_as_percent_of_the_mean_size": 3.6, "mean_absolute_difference_in_changes_between_members_as_percent_of_their_mean_size": 0.9}, "PBEsol against r²SCAN+rVV10": {"on_each_member's_sign": {"agree": 4, "disagree": 0}, "on_each_pair's_order": {"agree": 6, "disagree": 0}, "mean_difference": -28.1, "mean_absolute_difference_as_percent_of_the_mean_size": 12.3, "mean_absolute_difference_in_changes_between_members_as_percent_of_their_mean_size": 2.9}, "LDA against r²SCAN+rVV10": {"on_each_member's_sign": {"agree": 4, "disagree": 0}, "on_each_pair's_order": {"agree": 6, "disagree": 0}, "mean_difference": -26.5, "mean_absolute_difference_as_percent_of_the_mean_size": 11.6, "mean_absolute_difference_in_changes_between_members_as_percent_of_their_mean_size": 8.4}, "HSE06 against r²SCAN+rVV10": {"on_each_member's_sign": {"agree": 4, "disagree": 0}, "on_each_pair's_order": {"agree": 6, "disagree": 0}, "mean_difference": -1.35, "mean_absolute_difference_as_percent_of_the_mean_size": 0.6, "mean_absolute_difference_in_changes_between_members_as_percent_of_their_mean_size": 0.6}}}, {"quantity": "the barrier on the lowest free path found, in meV per formula unit", "methods_and_checks": ["DFT, from structures that the learned potential PET-MAD proposed. Each semilocal functional has its own relaxations, and any other method is a single point on those of r²SCAN+rVV10. A barrier is its top over the starting state, so it leaves out the larger climb from any lower structure on the way. On a free path the rows of atoms needn't reverse in step, so its barrier depends on the cell's size. The main method is r²SCAN+rVV10. The other methods have only the saddle that is highest in the main one. Barriers have no measured values. The nearest checks against measurements follow, for r²SCAN+rVV10. The steepest slope of a uniform reversal's energy against its polarisation, in stress-free cells, against alloy films' coercive fields: 4.0 times as large on 9 values (mark 50%). This missed our marks. In clamped AlScN it's 6 times. Films switch by nuclei and moving walls. That slope's relative changes, against those of coercive fields: the changes are 39% off; 12 of 14 go the right way. This met our marks."], "members": [{"member": "AlN", "r²SCAN+rVV10": 91.9, "r²SCAN": 88.2, "PBEsol": 89.6, "LDA": 93.2, "HSE06": 88.5}, {"member": "GaN", "r²SCAN+rVV10": 119.7, "r²SCAN": 113.3, "PBEsol": 112.1, "LDA": 120.1, "HSE06": 109.3}, {"member": "Al0.75Sc0.25N", "r²SCAN+rVV10": 77.8, "r²SCAN": 76.0, "PBEsol": 73.6, "LDA": 75.4, "HSE06": 75.2}, {"member": "Al0.67Sc0.33N", "note": "Its own record lists a doubt. In LDA no saddle was found near the free path's top, so it has no value there.", "r²SCAN+rVV10": 60.7, "r²SCAN": 59.2, "PBEsol": 55.8, "HSE06": 57.3}], "agreement": {"margin": 2.0, "all methods": {"on_each_member's_sign": {"agree": 4, "disagree": 0}, "on_each_pair's_order": {"agree": 6, "disagree": 0}}, "r²SCAN against r²SCAN+rVV10": {"on_each_member's_sign": {"agree": 4, "disagree": 0}, "on_each_pair's_order": {"agree": 6, "disagree": 0}, "mean_difference": -3.35, "mean_absolute_difference_as_percent_of_the_mean_size": 3.8, "mean_absolute_difference_in_changes_between_members_as_percent_of_their_mean_size": 8.7}, "PBEsol against r²SCAN+rVV10": {"on_each_member's_sign": {"agree": 4, "disagree": 0}, "on_each_pair's_order": {"agree": 6, "disagree": 0}, "mean_difference": -4.75, "mean_absolute_difference_as_percent_of_the_mean_size": 5.4, "mean_absolute_difference_in_changes_between_members_as_percent_of_their_mean_size": 8.7}, "HSE06 against r²SCAN+rVV10": {"on_each_member's_sign": {"agree": 4, "disagree": 0}, "on_each_pair's_order": {"agree": 6, "disagree": 0}, "mean_difference": -4.95, "mean_absolute_difference_as_percent_of_the_mean_size": 5.7, "mean_absolute_difference_in_changes_between_members_as_percent_of_their_mean_size": 12.2}, "LDA against r²SCAN+rVV10": {"on_each_member's_sign": {"agree": 3, "disagree": 0}, "on_each_pair's_order": {"agree": 3, "disagree": 0}, "mean_difference": -0.233, "mean_absolute_difference_as_percent_of_the_mean_size": 1.4, "mean_absolute_difference_in_changes_between_members_as_percent_of_their_mean_size": 8.8}}}, {"quantity": "the polarisation that reverses by the layered hexagonal structure, in μC/cm²", "methods_and_checks": ["DFT, from structures that the learned potential PET-MAD proposed. Each semilocal functional has its own relaxations, and any other method is a single point on those of r²SCAN+rVV10. The nearest checks against measurements follow, for r²SCAN+rVV10. The polarisation, against the remanent one of AlScN, AlBN, AlYN, AlGdN, GaScN and ZnMgO films: 7% off on 15 values (mark 10%); the changes are 37% off; 6 of 6 go the right way. This met our marks."], "members": [{"member": "AlN", "r²SCAN+rVV10": 134.1, "r²SCAN": 133.8, "PBEsol": 133.0, "LDA": 135.2}, {"member": "GaN", "r²SCAN+rVV10": 133.1, "r²SCAN": 132.4, "PBEsol": 132.6, "LDA": 135.5}, {"member": "Al0.75Sc0.25N", "r²SCAN+rVV10": 117.3, "r²SCAN": 117.5, "PBEsol": 116.1, "LDA": 117.2}, {"member": "Al0.67Sc0.33N", "r²SCAN+rVV10": 108.0, "r²SCAN": 109.1, "PBEsol": 105.7, "LDA": 105.6}], "agreement": {"margin": 0.3, "all methods": {"on_each_member's_sign": {"agree": 4, "disagree": 0}, "on_each_pair's_order": {"agree": 5, "disagree": 0, "too_close_to_tell": 1}}, "r²SCAN against r²SCAN+rVV10": {"on_each_member's_sign": {"agree": 4, "disagree": 0}, "on_each_pair's_order": {"agree": 6, "disagree": 0}, "mean_difference": 0.075, "mean_absolute_difference_as_percent_of_the_mean_size": 0.5, "mean_absolute_difference_in_changes_between_members_as_percent_of_their_mean_size": 6.3}, "PBEsol against r²SCAN+rVV10": {"on_each_member's_sign": {"agree": 4, "disagree": 0}, "on_each_pair's_order": {"agree": 6, "disagree": 0}, "mean_difference": -1.27, "mean_absolute_difference_as_percent_of_the_mean_size": 1.0, "mean_absolute_difference_in_changes_between_members_as_percent_of_their_mean_size": 5.8}, "LDA against r²SCAN+rVV10": {"on_each_member's_sign": {"agree": 4, "disagree": 0}, "on_each_pair's_order": {"agree": 5, "disagree": 0, "too_close_to_tell": 1}, "mean_difference": 0.25, "mean_absolute_difference_as_percent_of_the_mean_size": 1.2, "mean_absolute_difference_in_changes_between_members_as_percent_of_their_mean_size": 16.6}}}]}